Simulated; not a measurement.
{"formula": "As2O3", "space_group": "P2_1", "property": "effective masses", "method": {"name": "r²SCAN+rVV10 without spin–orbit coupling or phonons, as the bare bands' conductivity masses, averaged over each edge's carriers at 300 K", "program": "The DFT code and BoltzTraP2 26.3.1", "known_error": "In our tests against HSE06 with spin–orbit coupling, r²SCAN's mean masses were 8% off for the electrons of 12 semiconductors and 13% off for the holes of nine, which were mostly too light."}, "notes": ["The layers lie in the ab plane.", "A carrier's mass is the harmonic mean over directions.", "The distance to the next band is the least at one k-point, among the states within 0.1 eV of the edge.", "Coordinates of k are in the reciprocal axes of the conventional cell.", "The remaining notes are on the crystal's structure and ground state.", "The gap in r²SCAN+rVV10 is typically 20 to 30% too narrow, by our tests."], "caution": "The crystal's structure or ground state is in some doubt; see the notes after the results.", "values": {"electron_mass_mₑ": 0.96, "electron_masses_by_direction_mₑ": {"at 9° from [10−1]": 0.55, "at 4° from [101]": 1.1, "along b": 2.4}, "electron_mass_within_layers_mₑ": 1.0, "electron_density_of_states_mass_mₑ": 1.8, "effective_density_of_conduction_states_at_300_K_per_cm3": 5.9e+19, "conduction_bottom_at": "near k = (0.33, 0, 0.17)", "distance_to_the_next_conduction_band_eV": 0.23, "hole_mass_mₑ": 1.6, "hole_masses_by_direction_mₑ": {"at 15° from [10−1]": 1.2, "along b": 1.4, "at 11° from [101]": 3.0}, "hole_mass_within_layers_mₑ": 1.3, "hole_density_of_states_mass_mₑ": 1.6, "effective_density_of_valence_states_at_300_K_per_cm3": 5.3e+19, "valence_top_at": "Γ", "distance_to_the_next_valence_band_eV": 0.22}, "structure": {"cell": {"a": 8.213, "b": 4.505, "c": 8.839, "beta": 102.72}, "sites": [["As", "2a", 0.0805, -0.0198, 0.1238], ["As", "2a", 0.1321, 0.4247, 0.5623], ["As", "2a", 0.368, 1.116, 0.9393], ["As", "2a", 0.4197, 0.5, 0.376], ["O", "2a", 0.0462, 0.7974, 0.9373], ["O", "2a", 0.0733, 0.8062, 0.5356], ["O", "2a", 0.2182, 0.3738, 0.3923], ["O", "2a", 0.2785, 0.1236, 0.1088], ["O", "2a", 0.4601, 0.6737, 0.5658], ["O", "2a", 0.4296, 0.4973, 0.9553]], "relaxed_in": "r²SCAN+rVV10", "starting_structure": "a calculated one from the Materials Project"}, "ground_state": {"method": "r²SCAN+rVV10", "program": "dft", "energy_above_hull_meV_per_atom": 11, "magnetic_order": "none"}, "notes_on_the_results": {"notes": ["The remaining notes are on the crystal's structure and ground state.", "The crystal's relaxation moved far from the starting structure.", "The crystal lies 11 meV per atom above another structure of this formula, a measured one (COD 9009693) in space group P2_1/c."]}, "run_times": {"this_property": ["r²SCAN+rVV10 single point with band energies, 6 runs (20 atoms, 32 k-points): from 10 s (bands at 13 k-points) to 52 s (bands at 320 k-points) on 16 vCPUs (AMD EPYC), summing to 3.3 min.", "r²SCAN+rVV10 single point with band energies (20 atoms, 32 k-points, bands at 1 k-point): 14 s on 4 vCPUs (AMD EPYC).", "BoltzTraP2, band interpolation and Boltzmann transport (20 atoms, 4 bands, 573 irreducible k-points): 19 s on 4 vCPUs (Intel Xeon).", "Together these used 55 vCPU-minutes."]}}